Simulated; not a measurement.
{"formula": "Lu2SiO5", "space_group": "P2_1/c", "property": "point defect", "of": {"defect": "interstitial O"}, "method": {"name": "DD-RSH-CAM supercell at one k-point, with the atoms held where r²SCAN left them after a search in PBEsol, and corrected for its size", "program": "VASP 6.6.1, with our DFT code for the band gap and the permittivities, and pydefect 0.10.1 for the correction"}, "notes": ["Charges from 0 to −2 were calculated, in a supercell of 128 atoms whose images lie 12.1 Å apart. There, at one mean-value k-point, away from Γ, VASP relaxed nine defect structures with PBEsol, and then, with r²SCAN, the best at each charge that the defect held. A relaxation stops, often at its first step in the second functional, once it is predicted to gain under 4 meV more in the first or 8 meV in the second, and that gain is counted. One that runs out of steps may have up to 50 meV left. The size correction (after Kumagai and Oba) uses a static permittivity of 10.6 to 12.7 by axis.", "Only its likeliest places were calculated, so a lower one may have been missed. Only the nearest neighbours are listed, so longer bonds may be left out.", "In our tests on nine oxides of Zn, Cd or main-group metals, DD-RSH-CAM's gap was always wider than the measured one, by 0.7 eV on average. So this gap may be too wide, and levels may lie nearer one edge or both than is given.", "The remaining notes are on the crystal's structure and ground state.", "A real form can lie above another if it is made at high pressure or temperature. DFT can also misrank two forms, as r²SCAN puts rutile above anatase, and hcp Co above bcc.", "The gap in r²SCAN is typically 20 to 30% too narrow, by our tests."], "caution": "Some of these results are doubtful; see the notes after them.", "structure": {"cell": {"a": 9.044, "b": 6.636, "c": 6.609, "beta": 101.55}, "sites": [["Lu", "4e", 0.0328, 0.1187, 0.2296], ["Lu", "4e", 0.3557, 0.141, 0.0082], ["Si", "4e", 0.2978, 0.5966, 0.0002], ["O", "4e", 0.1081, 0.1216, 0.925], ["O", "4e", 0.1152, 0.6455, 0.9769], ["O", "4e", 0.2884, 0.0599, 0.3023], ["O", "4e", 0.3565, 0.0632, 0.6842], ["O", "4e", 0.3993, 0.704, 0.5031]], "relaxed_in": "r²SCAN", "starting_structure": "a measured one from the Crystallography Open Database"}, "values": {"host_band_gap_eV": 8.0, "stable_charges": [0, -2], "further_charges_may_be_stable": true, "transition_levels": [{"charges": "0/-2", "above_valence_band_eV": 3.81, "below_conduction_band_eV": 4.19}]}, "ground_state": {"method": "r²SCAN", "program": "our DFT code", "energy_above_hull_meV_per_atom": 19, "magnetic_order": "none"}, "notes_on_the_results": {"notes": ["VASP then ran DD-RSH-CAM on three of the defect's structures and on the perfect cell, with the atoms held. Those are the states that were stable in r²SCAN or might become so, and the hybrid hasn't tested any other charge. The valence-band top is the perfect cell's highest level, moved by r²SCAN's step from its k-point to the true top, and the gap of 8.0 eV is DD-RSH-CAM's by our DFT code. DD-RSH-CAM's share of exact exchange falls from 100% at short range to 29% at long range, which is the inverse of the crystal's electronic permittivity, and is half way between at 0.3 Å.", "As the Fermi level rises through the gap, the defect's charge goes from 0 to −2. (0/−2) lies 3.81 eV above the valence-band top and 4.19 eV below the conduction-band bottom. It takes more than one electron at once (negative U), and there the charge −1 lies 0.28 eV higher. No positive state was found to be stable in the gap.", "Counting from the valence-band top, the study from r²SCAN's energies, in HSE06's gap of 6.3 eV, has (0/−2) at 2.47 eV. That puts (0/−2) 3.88 eV below HSE06's conduction-band bottom.", "At a charge of −2, it has 2 Si at 1.78 to 1.82 Å and 1 Lu at 2.21 Å. At a charge of 0, it has 1 O at 1.52 Å.", "At a charge of 0, DD-RSH-CAM leaves a force of 2.1 eV/Å, net of any in the perfect cell, on an atom, so that state might gain up to some tenths of an eV by relaxing.", "No run was made at a positive charge, since the search stops where PBEsol shows no level of the defect's own for more holes, so such a state isn't ruled out.", "The remaining notes are on the crystal's structure and ground state.", "The crystal lies 19 meV per atom above another structure of this formula, a measured one (COD 2300211) in space group C2/c."], "on_the_method": {"known_error": "This sort of defect wasn't checked systematically, but donors' levels deeper than 0.1 eV were 0.4 eV from measured ones on average, and anion vacancies' 0.2 eV."}}, "run_times": {"this_property": ["Our DFT code, r²SCAN DFPT permittivity and Born charges with their ground state (32 atoms, 24 k-points, further k-points of its own for the field's response): 34 s on 16 vCPUs (AMD EPYC).", "Our DFT code, RPA@r²SCAN dielectric matrix at one q-point with its ground state (32 atoms, 2 k-points, 1,621 empty bands, 150 eV screening cutoff): 1.7 min on 16 vCPUs (Intel Xeon).", "Our DFT code, DD-RSH-CAM single point (32 atoms, 18 k-points): 2.4 min on 16 vCPUs (Intel Xeon).", "Our DFT code, DD-RSH-CAM's screened stand-in single point with band energies (32 atoms, 18 k-points, bands at 2 k-points): 3.6 min on 16 vCPUs (AMD EPYC).", "Our DFT code, r²SCAN single point (32 atoms, 24 k-points): 24 s on 4 vCPUs (AMD EPYC).", "Our DFT code, HSE06 single point with band energies (32 atoms, 18 k-points, bands at 2 k-points): 2.9 min on 16 vCPUs (AMD EPYC).", "Our DFT code, r²SCAN single point with band energies (32 atoms, 54 k-points, bands at 4 k-points): 13 s on 16 vCPUs (AMD EPYC).", "Our DFT code, r²SCAN DFPT Γ-point phonons, permittivity and Born charges with their ground state (32 atoms, 24 k-points, further k-points of its own for the field's response): 2.2 min on 16 vCPUs (AMD EPYC).", "pydefect, finite-size charge corrections, 8 runs: 2 to 3 s each on 4 vCPUs, summing to 19 s.", "Its runs, timed or not, include those on the perfect crystal, and the semilocal search for the defect's structures."]}}